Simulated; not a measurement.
{"formula": "Fe14CoGe", "space_group": "Cmmm", "property": "surface energy and work function", "of": {"face": "(1 1 0)", "terminations": ["2 Fe (out of Fe3Ge), with 4 Fe at 1.18 Å beneath it as cut", "FeGe (out of Fe3Ge), with 4 Fe at 1.19 Å beneath it as cut"]}, "method": {"name": "r²SCAN on a slab", "program": "dft", "known_error": "In our r²SCAN tests on four faces of Fe and Ni, work functions were 0.25 to 1.0 eV too low, and Fe's mean surface energy matched measurement; other magnets' are untested."}, "notes": ["The slab was started in the crystal's magnetic order, and no other was tried at the face.", "The surface stress is rough: in our test on one face of a metal, it went from 0.8 to 1.9 N/m with the mesh and the thickness.", "The moments are sizes, for each element's outermost atoms, however deep those lie. Each is within a sphere whose radius is about 0.4 of its atom's shortest bond, so a change in that bond at the face changes the value by that alone.", "The cut shares one plane's atoms unevenly between the two sides, and a face that ends in a whole plane can have very different values.", "The cut breaks 57.4 Fe–Fe (2.48 to 2.90 Å), 12.5 Fe–Ge (2.48 to 2.83 Å), 2.5 Co–Ge (2.90 Å) and 2.5 Fe–Co (2.48 Å) bonds per nm², for the two new faces together.", "The slab's two sides differ, so its energy and stress are their means, and any pair of numbers is in the order of the terminations.", "The slab is bare and stoichiometric. A learned potential (PET-OMat) chose its cut and starting positions, from which r²SCAN relaxed it, with its middle held. A reconstruction may have been missed, and no other thickness was tried.", "The remaining notes are on the crystal's structure and ground state.", "r²SCAN puts the magnetic metals Cr, Fe and Co too low in energy beside many of their compounds, so one that has been made can seem unstable, most of all where that element is among its competing phases.", "r²SCAN can give a metal moments that are too large, or that the real one lacks, and can choose the wrong order."], "structure": {"cell": {"a": 5.793, "b": 8.069, "c": 8.069}, "sites": [["Fe", "2a", 0, 0, 0], ["Fe", "2b", 0.5, 0, 0], ["Fe", "4e", 0.25, 0.25, 0], ["Fe", "4f", 0.25, 0.25, 0.5], ["Fe", "8n", 0, 0.247, 0.2508], ["Fe", "8o", 0.2568, 0, 0.2483], ["Co", "2c", 0.5, 0, 0.5], ["Ge", "2d", 0, 0, 0.5]], "relaxed_in": "r²SCAN", "starting_structure": "a calculated one from the Alexandria database", "slab": {"atoms": 48, "thickness_A": 14.1, "surface_cell": {"a": 4.97, "b": 8.07, "gamma": 90.0}}}, "values": {"mean_surface_energy_J_per_m2": 2.48, "work_function_eV": [4.34, 4.62], "mean_tensile_surface_stress_averaged_over_directions_N_per_m": 2.3, "outer_atoms_move_out_from_slab_middle_A": [{"Fe": -0.13}, {"Ge": 0.13, "Fe": -0.17}], "moment_within_spheres_of_topmost_atoms_μB": [{"Fe": 2.98, "Co": 1.95}, {"Fe": 2.85, "Co": 1.98}], "their_moment_within_spheres_in_the_crystal_μB": [{"Fe": 2.81, "Co": 1.99}, {"Fe": 2.72, "Co": 1.99}]}, "ground_state": {"method": "r²SCAN", "program": "dft", "energy_above_hull_meV_per_atom": 14, "magnetic_order": "ferromagnetic"}, "notes_on_the_results": {"notes": ["Another cut of this face gives 2.4 J/m², as the mean of its two sides."]}, "run_times": {"this_property": ["The learned potential PET-OMat, first guess at the structure, which DFT may not use (16 atoms): 14 s on 4 vCPUs (AMD EPYC).", "The learned potential PET-OMat, screening and relaxations of candidate slabs, 3 runs (at most 96 atoms): from 36 s (1 face) to 1.9 min (12 faces) on 16 vCPUs (AMD EPYC), summing to 3.4 min.", "r²SCAN relaxation in a fixed cell, 3 runs (spin-polarised, cell with vacuum, 5 steps): from 1.9 min (32 atoms, 64 k-points) to 5.6 min (48 atoms, 32 k-points) on 16 vCPUs (AMD EPYC), summing to 13 min.", "r²SCAN single point, 5 runs (spin-polarised): from 46 s (16 atoms, 1,089 k-points) to 7.0 min (48 atoms, 66 k-points, cell with vacuum) on 16 vCPUs, summing to 16 min.", "r²SCAN single point (16 atoms, 1,078 k-points, spin-polarised): 3.0 min on 4 vCPUs (AMD EPYC 9R45).", "r²SCAN relaxation in a fixed cell (48 atoms, 40 k-points, spin-polarised, cell with vacuum, 5 steps): 3.0 min on 16 vCPUs (AMD EPYC).", "r²SCAN single point (48 atoms, 77 k-points, spin-polarised, cell with vacuum): 2.6 min on 16 vCPUs (AMD EPYC).", "Together these used 10 vCPU-hours.", "These runs were for 4 cuts of its faces together."]}}